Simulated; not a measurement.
{"formula": "Ac2NCl3", "space_group": "Ibam", "property": "band gap under pressure", "method": {"name": "r²SCAN+rVV10, from cells of slightly less and more volume with the shape and atoms relaxed, at 0 K", "program": "dft", "known_error": "In our tests of r²SCAN on nine mostly stiff crystals without moments, the gap's dE/d ln V was on average 1.0 eV from the measured one and its dE/dP 7 meV per GPa, though a soft crystal's error per GPa can be many times that."}, "notes": ["The slopes leave out spin–orbit coupling, which can change them.", "The remaining notes are on the crystal's structure and ground state.", "The gap of a halide in r²SCAN+rVV10 is typically 25 to 35% too narrow, by our tests."], "values": {"gap_slope_with_pressure_meV_per_GPa": -158, "gap_slope_with_log_volume_eV": 6.2, "least_direct_gap_slope_with_log_volume_eV": 6.51, "hydrostatic_bulk_modulus_GPa": 39.1}, "structure": {"cell": {"a": 7.02, "b": 14.273, "c": 6.32}, "sites": [["Ac", "8j", 0.1802, 0.0957, 0], ["N", "4a", 0, 0, 0.25], ["Cl", "4b", 0.5, 0, 0.25], ["Cl", "8j", 0.2035, 0.8077, 0]], "relaxed_in": "r²SCAN+rVV10", "starting_structure": "a calculated one, made by putting other elements into a structure from the Materials Project or the Crystallography Open Database and relaxing it with the learned potential PET-OMat"}, "ground_state": {"method": "r²SCAN+rVV10", "program": "dft", "energy_above_hull_meV_per_atom": 0, "band_gap_eV": 3.54, "band_gap_with_spin_orbit_eV": 3.52, "magnetic_order": "none"}, "notes_on_the_results": {"notes": ["With 2% less and more volume (steps of 0.02 in ln V), and the shape and atoms relaxed, the pressure changes by +0.80 and −0.76 GPa, which is a bulk modulus of 39.1 GPa. Each 1% of volume changes a by 0.57%, b by 0.22% and c by 0.21%.", "The r²SCAN+rVV10 gap changes by −127 meV when squeezed and by +121 meV when stretched, so dE/d ln V is 6.20 eV and dE/dP is −158.5 meV per GPa.", "The least direct gap changes by −132 meV when squeezed and by +129 meV when stretched, so its dE/d ln V is 6.51 eV and its dE/dP is −166.5 meV per GPa."]}, "run_times": {"this_property": ["r²SCAN+rVV10 relaxation in a fixed cell, 8 runs (12 atoms, 128 k-points): from 38 s (3 steps) to 94 s (6 steps) on 16 vCPUs (Intel Xeon), summing to 8.2 min.", "r²SCAN+rVV10 single point with band energies, 3 runs (12 atoms, 32 k-points, bands at 37 k-points): 16 to 22 s each on 16 vCPUs (Intel Xeon), summing to 55 s.", "Together these used 2.4 vCPU-hours."]}}